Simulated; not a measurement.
{"kind": "a ferroelectric domain wall in a random alloy", "material": "Al₀.₆₆₇Mg₀.₁₆₇Zr₀.₁₆₇N", "phase": "wurtzite (P6₃mc), whose non-polar parent has flat hexagonal layers. That phase is assumed, and needn't be the stable one, nor switch in practice", "condition": "on its own relaxed lattice", "wall": "180° wall on (11-20), the armchair inversion boundary", "method": "Plane-wave PAW DFT at 0 K, with no applied field and no zero-point energy, in the DFT code, whose builds are named with the runs below. The main method is r²SCAN+rVV10, on whose forces the structures were relaxed. The periodic cell has 240 sites and two walls, and is 24 Å long. It holds one random arrangement (number 1), with the guests spread evenly over the planes, and its lattice is the single domain's, relaxed in the host's shape. The wall's energy is the mean of four walls, from two cells in which the domains have changed places, so that the alloy's local preference for either domain cancels. One wall was then put at four places, 1.6 Å apart, which climbing elastic bands join, with the wall held flat, so that all the rows of atoms in one plane reverse together. A wall that moves row by row meets lower barriers. The learned potential PET-MAD proposed starts and steps. It relaxed 6 shaken copies of each single domain, 11 of each place of the wall and several starting paths for each band, and DFT tried the lowest. A copy of a single domain in which a row had reversed wasn't counted, though in a rich alloy one can be lower. The values in r²SCAN, PBEsol, LDA and HSE06 are single points on the main method's structures, stretched as each one's lattice of the pure host is, which tend to agree better than separate relaxations would. In a rich alloy the pure host's stretch leaves the other methods under stress. The DFT code's energies are on a shifted 2×2×1 k-mesh, at a cutoff of 540 eV (510 in HSE06). Its search for lower electronic states was on for each of those points, which were closed shells, without spin.", "numerical_checks": "One arrangement in a small cell is only a sample. Along one series of AlScN the wall's energy strayed from a smooth trend by up to about 20%. Barriers hold only for the cell that is named, since in AlN eight lone defects' effects on one changed by 100% of their mean size, on average, in a cell of twice the area.", "series": ["The 180° wall on (11-20), the armchair inversion boundary, in AlN alloyed with Mg and Zr in the ratio 1:1, in arrangement 1, changing the share of its Al that is replaced", "The 180° wall on (11-20), the armchair inversion boundary, in AlN with about 33% of its Al replaced, in arrangement 1, changing the guests"], "lab_check": "No measured barrier or binding energy was found, nor any directly measured wall energy, so those are unchecked. The main method met five of six marks on walls' structure and gap, which were set beforehand. At GaN's (10-10) wall one domain's Ga layers lie 7.5 pm along c from the other's N layers, against a measured 8 ± 1 (7% less), and the wall expands by 4.7 pm, against 0 ± 4, which is the miss (1.7% of the planes' spacing; Labat et al., doi:10.1021/acsnano.5b03857). That plane is lower than (11-20), as is seen. The gap there is unchanged within 0.4%, where luminescence suggests a fall of 0.55% (arXiv:1607.04036). That met its mark only barely, so small changes of a gap shouldn't be trusted. In GaN with 31% Sc, the steps between facing columns are 2% larger for the metals, and 15% smaller for N, than those imaged in a film that its authors modelled at that share (arXiv:2312.08645).", "wall_energy_mJ_per_m2": {"r²SCAN+rVV10": 237, "r²SCAN": 228, "PBEsol": 226, "LDA": 236, "HSE06": 225}, "mean_barrier_of_the_three_steps_in_both_directions_mJ_per_m2": {"r²SCAN+rVV10": 154, "r²SCAN": 155, "PBEsol": 138, "LDA": 145, "HSE06": 151}, "agreement": "The methods agree on the sign of the wall's energy, and span 5% of the largest value. The methods agree on the sign of the mean barrier to one step of the wall, and span 11% of the largest value.", "frame": "The wall lies in the xy plane, with the domain A above it and B below, and a step moves it upwards, so that B grows. From the non-polar parent, A's cations are shifted against its anions towards +x, and B's towards −x, and at a 90° wall both towards +z as well. A row is a line of atoms along x.", "steps": [{"band": 1, "cations_in_the_rows_that_reverse": {"Al": 6, "Mg": 1, "Zr": 1}, "barrier_upwards_and_downwards_eV": {"r²SCAN+rVV10": [0.876, 0.992], "r²SCAN": [0.888, 0.999], "PBEsol": [0.808, 0.881], "LDA": [0.822, 0.913], "HSE06": [0.876, 0.975]}}, {"band": 2, "cations_in_the_rows_that_reverse": {"Mg": 2, "Al": 5, "Zr": 1}, "barrier_upwards_and_downwards_eV": {"r²SCAN+rVV10": [1.417, 1.385], "r²SCAN": [1.433, 1.389], "PBEsol": [1.255, 1.238], "LDA": [1.305, 1.298], "HSE06": [1.387, 1.356]}}, {"band": 3, "cations_in_the_rows_that_reverse": {"Al": 5, "Zr": 2, "Mg": 1}, "barrier_upwards_and_downwards_eV": {"r²SCAN+rVV10": [0.752, 1.101], "r²SCAN": [0.757, 1.111], "PBEsol": [0.667, 1.008], "LDA": [0.698, 1.035], "HSE06": [0.731, 1.086]}}], "in_r²SCAN+rVV10": {"lattice_Å": {"a": 3.244, "c": 5.033}, "shift_between_the_domains_as_a_share_of_the_pure_host's": 0.934, "wall's_area_in_the_cell_Å2": 113.1, "pure_host's_wall_energy_mJ_per_m2": 299, "bonds_and_charges": {"about": "An ion's neighbours are the counter-ions within 1.27 times the mean of its three shortest bonds.", "in_a_single_domain": {"Al": {"ions_by_number_of_neighbours": {"4": 80}, "shortest_mean_longest_bond_Å": [1.789, 1.91, 2.063], "least_and_most_Bader_charge": [2.48, 2.5]}, "N": {"least_and_most_Bader_charge": [-2.5, -1.92]}, "Mg": {"ions_by_number_of_neighbours": {"4": 20}, "shortest_mean_longest_bond_Å": [1.921, 2.062, 2.212], "least_and_most_Bader_charge": [1.69, 1.7]}, "Zr": {"ions_by_number_of_neighbours": {"4": 20}, "shortest_mean_longest_bond_Å": [1.955, 2.064, 2.198], "least_and_most_Bader_charge": [2.25, 2.31]}}, "within_2.9_Å_of_the_walls": {"Al": {"ions_by_number_of_neighbours": {"4": 43}, "shortest_mean_longest_bond_Å": [1.795, 1.905, 2.06], "least_and_most_Bader_charge": [2.48, 2.5]}, "N": {"least_and_most_Bader_charge": [-2.5, -2.02]}, "Mg": {"ions_by_number_of_neighbours": {"4": 10}, "shortest_mean_longest_bond_Å": [1.904, 2.058, 2.184], "least_and_most_Bader_charge": [1.69, 1.7]}, "Zr": {"ions_by_number_of_neighbours": {"4": 11}, "shortest_mean_longest_bond_Å": [1.977, 2.069, 2.158], "least_and_most_Bader_charge": [2.27, 2.32]}}}}, "gap_on_the_k-mesh,_which_misses_Γ,_in_a_single_domain_and_with_the_walls_eV": {"r²SCAN+rVV10": [2.14, 2.09], "HSE06": [2.93, 2.88]}, "structure_in_r²SCAN+rVV10": {"about": "The atoms within 2.9 Å of the plane where the domains were joined, in Å.", "cell": [[10.065, 0.0, 0.0], [0.0, 11.237, 0.0], [0.014, 2.776, 24.381]], "atoms": ["Al -0.245 4.598 -2.434", "Al 2.223 6.398 -2.434", "N 0.316 6.450 -2.456", "N 2.691 4.576 -2.453", "Zr -0.078 10.256 -2.558", "Al 2.230 0.987 -2.438", "N 0.345 1.046 -2.483", "N 2.567 10.291 -2.388", "Mg 4.770 4.554 -2.360", "Al 7.324 6.367 -2.377", "N 5.459 6.563 -2.259", "N 7.953 4.654 -2.366", "Zr 4.697 10.273 -2.401", "Al 7.312 0.944 -2.573", "N 5.417 0.875 -2.606", "N 7.832 10.276 -2.545", "Al -0.175 1.972 -0.911", "Al 2.256 3.676 -0.847", "N 0.327 3.732 -0.841", "N 2.701 1.836 -0.857", "Al -0.180 7.225 -0.821", "Al 2.139 9.173 -0.871", "N 0.156 9.100 -0.888", "N 2.750 7.397 -0.869", "Mg 4.805 1.897 -0.922", "Al 7.281 3.742 -0.853", "N 5.469 3.675 -0.767", "N 7.936 1.895 -1.074", "Al 4.704 7.378 -0.759", "Zr 7.492 9.123 -0.820", "N 5.363 9.189 -0.729", "N 7.972 7.176 -0.815", "Mg 0.288 10.286 0.803", "Al 2.902 0.844 0.708", "N -0.131 1.074 0.822", "N 2.390 10.259 0.635", "Al 0.385 4.592 0.861", "Al 2.888 6.392 0.842", "N -0.091 6.400 0.862", "N 2.335 4.586 0.853", "Al 5.475 10.192 0.899", "Zr 7.879 1.028 0.790", "N 4.869 0.688 0.770", "N 7.420 10.288 0.848", "Mg 5.436 4.710 0.901", "Al 8.048 6.297 0.899", "N 4.745 6.621 0.887", "N 7.610 4.497 0.879", "Al 0.392 7.281 2.463", "Zr 2.871 9.252 2.339", "N -0.035 9.145 2.440", "N 2.273 7.348 2.335", "Al 0.495 1.928 2.417", "Al 2.866 3.724 2.467", "N -0.116 3.693 2.475", "N 2.457 1.762 2.382", "Al 5.526 7.315 2.425", "Mg 7.915 9.163 2.477", "N 5.022 9.311 2.496", "N 7.368 7.293 2.263", "Zr 5.256 1.857 2.453", "Al 8.024 3.745 2.524", "N 4.729 3.759 2.594", "N 7.349 1.902 2.599"]}, "run_times": ["r²SCAN+rVV10 relaxation of the unit cell, with starts or steps proposed by the learned potential PET-MAD, and its Berry phases (4 atoms): 26 s on 8 vCPUs (AMD EPYC).", "r²SCAN+rVV10 relaxations and elastic bands of a clean wall in the DFT code, with starts or steps proposed by the learned potential PET-MAD (60 atoms): 322 s on 8 vCPUs (AMD EPYC).", "r²SCAN+rVV10 single points, with a search for lower electronic states (60 atoms): 61 s on 8 vCPUs (AMD EPYC).", "r²SCAN+rVV10 relaxations of the alloy's two single domains, in the DFT code, with starts or steps proposed by the learned potential PET-MAD (240 atoms): 835 s on 16 vCPUs (Intel Xeon Platinum 8488C).", "r²SCAN+rVV10 relaxations of the alloy with the wall at one place, in the DFT code, with starts or steps proposed by the learned potential PET-MAD, 5 runs (240 atoms): 284 to 847 s each on 16 vCPUs (AMD EPYC, Intel Xeon).", "r²SCAN+rVV10 elastic bands of one step of the wall, in the DFT code, with starts or steps proposed by the learned potential PET-MAD, 3 runs (240 atoms): 1,335 to 11,752 s each on 16 vCPUs (AMD EPYC, Intel Xeon).", "r²SCAN+rVV10 single points, with a search for lower electronic states (240 atoms): 3,119 s on 16 vCPUs (Intel Xeon).", "r²SCAN relaxation of the unit cell, with starts or steps proposed by the learned potential PET-MAD, and its Berry phases (4 atoms): 22 s on 8 vCPUs (AMD EPYC).", "r²SCAN single points, with a search for lower electronic states (240 atoms): 2,298 s on 16 vCPUs (Intel Xeon).", "PBEsol relaxation of the unit cell, with starts or steps proposed by the learned potential PET-MAD, and its Berry phases (4 atoms): 20 s on 8 vCPUs (AMD EPYC).", "PBEsol single points, with a search for lower electronic states (240 atoms): 439 s on 16 vCPUs (Intel Xeon).", "LDA relaxation of the unit cell, with starts or steps proposed by the learned potential PET-MAD, and its Berry phases (4 atoms): 17 s on 8 vCPUs (AMD EPYC).", "LDA single points, with a search for lower electronic states (240 atoms): 745 s on 16 vCPUs (Intel Xeon).", "HSE06 relaxation of the unit cell, with starts or steps proposed by the learned potential PET-MAD (4 atoms): 19 s on 8 vCPUs (AMD EPYC).", "HSE06 single points, with a search for lower electronic states (240 atoms): 190 s on one H100."]}